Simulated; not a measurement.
{"material": "amorphous SiO₂/largely crystalline HfO₂ with an oxide layer of 50% Ra and 50% Zr, at 10.9×10¹⁴ cations/cm²", "family": "thinner and thicker dipole layers between amorphous silica and largely crystalline hafnia", "design": {"dopant": "Ra", "codopant": "Zr", "share": 50, "cations": 12}, "added_cations_1e14_per_cm2": {"Ra": 5.44, "Zr": 5.44}, "method": "Learned potentials made this structure. NEP89 quenched the two films, and PET-MAD relaxed them, and then, with every mass set to 25 u, melted the middle of the stack at 5000 K, held it at 3200 K for 4.5 ps, cooled it to 1400 K in 9 ps and then to 100 K, and relaxed it. r²SCAN at 500 eV (PAW, Γ point, dipole correction) then relaxed it for up to 12 steps, towards 0.12 eV/Å. Atoms tagged 0 stayed where the potentials put them, and those tagged 2 moved as one body. The undoped stacks' and crystalline oxides' values were calculated beforehand in the DFT code, with the same PAW files. A threshold shift is the vacuum step of a blank, which is the same stack with a layer of HfO₂, less this stack's. The blank's layer has as many cations as this one. What HSE06 adds to the blank is taken from a blank with eight. No cell was tested for whether bonds still join the silica to the hafnia.", "check_against_measurements": "At this dose the method failed its check. With La, Al and Y, mean shifts from the blank were 0.37 V off, where predicting no shift gives 0.29, though the three came out in the measured order. From the stack with no layer, which wasn't the check's zero, they were 0.20 V off. The measured values were interpolated or scaled from other doses, and the other elements and quantities are unchecked at this one. No measured shift was compared for Ra. No measured shift was compared for Zr.", "limits": "There is no silicon channel, gate metal or fixed charge, and the layer was put at the interface by hand. The potentials have no explicit long-range electrostatics. PET-MAD's energies favour large dipoles more than r²SCAN's do, so it probably exaggerates differences between layers. The slab's free faces can set its gap. The melt's height is fixed by an assumed volume for each oxide, which the added thickness mostly repeats.", "note": "This is one small glass. Its step scatters from glass to glass by 0.6 to 1.2 V, depending on the layer, so only the mean of many is a prediction. A state's shares are as the DFT code divides it among the atoms, and another division would give other shares.", "zero_of_the_shifts": "The blank only adds HfO₂ to HfO₂, which should shift nothing, yet its vacuum step lies 0.41 ± 0.05 V from that of the stack with no layer, for an unknown cause. So the zero of these shifts is unsure by about that much, and those from the blank were mostly more negative than the measured ones.", "threshold_shift_of_all_cells_V": {"mean": -0.946, "standard_error": 0.072, "cells": 127, "mean_from_the_stack_with_no_layer": -0.534}, "r2SCAN": {"vacuum_step_hafnia_less_silica_eV": -1.794, "slab_gap_eV": 3.685, "highest_filled_state_shares": {"O": 0.93, "Si": 0.04, "Hf": 0.0, "Ra": 0.03, "Zr": 0.0}, "lowest_empty_state_shares": {"O": 0.59, "Si": 0.03, "Hf": 0.11, "Ra": 0.19, "Zr": 0.09}, "threshold_shift_V": -0.188, "largest_force_left_eV_per_angstrom": 0.084, "dopants": {"Ra": {"effective_coordination_number": 6.37, "oxygen_bond_angstrom": 2.828, "share_of_its_oxygens_on_Si": 0.58, "share_of_its_oxygens_on_Hf": 0.23}, "Zr": {"effective_coordination_number": 5.12, "oxygen_bond_angstrom": 2.067, "share_of_its_oxygens_on_Si": 0.44, "share_of_its_oxygens_on_Hf": 0.28}}, "Si_O_Si_bridges": 41, "oxygens_on_one_Si": 14, "O_O_bonds": 0}, "structure_from_the_learned_potentials": {"cell_angstrom": [10.5, 10.5, 31.0], "elements": "O O O O Si O Si O O O O O Si O O Si Si Si O Si Si O O O Si O Si O O Si O O O Si O O O O O Si Si O O Si O O O O O Si Si O O O O O O Si Si O Si O O O Si Si O O Si O O Si O O Hf Hf O O O O O O O O O Hf Hf O Hf O Hf Hf Hf Hf O O Hf O Hf O O O O O O O O Hf Hf O Hf Hf Hf O O O Hf O O O O O O Hf O Hf O O O O O O Hf Hf O O O Hf O O O O Hf Hf O O O Ra O Zr O Zr O O O O O O O O Ra Ra Ra Zr Zr O Ra Zr Zr O O Ra O O", "tags": "101100001101111010111001000011101101111100010001011101000000111001010010112112121122211212111222212212111212222211222221211211111212212111122212111111111111111111111111111111", "positions_angstrom": [[2.59, 1.459, 10.282], [8.443, 6.073, 7.689], [6.047, 4.541, 11.992], [8.75, 8.49, 14.372], [9.724, 2.888, 8.17], [2.887, 0.908, 7.875], [4.263, 3.494, 6.843], [10.034, 6.24, 5.679], [1.072, 9.4, 9.81], [10.178, 5.167, 18.103], [4.219, 4.968, 6.176], [9.797, 6.506, 10.155], [3.592, 1.734, 9.005], [5.299, 5.016, 9.514], [0.104, 8.025, 12.245], [7.697, 0.242, 5.7], [1.98, 4.242, 11.201], [8.454, 5.959, 6.056], [5.495, 0.779, 11.658], [1.534, 7.68, 15.845], [9.818, 7.587, 13.668], [3.634, 6.554, 8.038], [2.22, 6.694, 5.873], [0.594, 3.381, 11.133], [1.938, 1.7, 6.788], [7.77, 4.581, 5.466], [6.352, 8.117, 5.96], [4.83, 7.526, 5.815], [7.792, 4.934, 10.041], [6.118, 1.032, 10.18], [6.562, 2.62, 10.146], [3.028, 2.708, 6.087], [8.917, 8.776, 8.881], [8.963, 5.518, 9.124], [8.655, 2.882, 6.983], [9.371, 2.048, 9.527], [2.536, 10.216, 12.012], [0.575, 7.119, 14.638], [2.976, 3.507, 12.274], [9.925, 2.187, 11.08], [7.491, 9.409, 8.343], [9.236, 10.458, 5.256], [0.541, 7.594, 7.774], [3.019, 2.181, 16.103], [6.641, 9.567, 5.228], [3.904, 3.24, 8.435], [10.012, 4.357, 8.805], [7.028, 10.226, 9.738], [6.643, 8.289, 7.542], [3.928, 5.929, 9.528], [6.382, 4.241, 10.433], [3.666, 0.876, 16.841], [7.672, 0.173, 7.334], [9.386, 6.122, 12.936], [0.144, 10.117, 7.541], [0.609, 8.67, 5.373], [5.844, 3.1, 6.672], [0.024, 8.908, 8.622], [0.727, 7.261, 6.174], [7.322, 1.73, 5.148], [10.38, 6.49, 11.641], [3.93, 3.507, 16.259], [2.262, 6.349, 16.463], [1.306, 0.767, 5.616], [0.179, 10.134, 5.911], [1.597, 0.146, 10.771], [0.671, 2.4, 7.589], [8.884, 2.313, 12.263], [3.73, 6.478, 6.44], [7.495, 7.1, 5.414], [4.943, 0.914, 9.114], [7.357, 3.101, 6.054], [7.569, 5.335, 22.03], [2.397, 1.78, 22.143], [7.438, 7.107, 25.424], [1.252, 3.518, 21.779], [5.042, 7.264, 20.177], [8.586, 1.857, 25.852], [4.797, 3.449, 20.133], [8.912, 3.608, 24.039], [7.549, 1.963, 21.935], [10.332, 8.795, 22.111], [3.336, 5.353, 25.849], [0.938, 3.604, 23.846], [0.899, 8.856, 25.805], [1.166, 0.03, 21.781], [9.043, 1.862, 20.482], [8.587, 8.855, 25.852], [6.33, 3.631, 21.685], [6.187, 3.609, 23.839], [3.802, 8.891, 20.621], [3.693, 1.704, 20.608], [1.221, 7.058, 21.757], [7.438, 3.607, 25.425], [3.342, 8.86, 25.848], [6.146, 8.858, 25.793], [4.778, 8.859, 24.319], [10.282, 3.725, 20.396], [10.03, 8.858, 24.33], [3.341, 1.858, 25.848], [9.056, 9.03, 18.43], [3.657, 3.607, 24.031], [5.018, 0.112, 20.223], [10.325, 0.122, 20.288], [2.514, 10.484, 20.133], [3.662, 7.108, 24.039], [2.296, 4.981, 18.738], [4.777, 1.859, 24.318], [7.441, 0.106, 25.425], [0.897, 1.859, 25.807], [10.029, 1.858, 24.331], [2.191, 3.606, 25.429], [6.469, 0.169, 21.714], [7.808, 0.243, 20.144], [8.91, 7.11, 24.034], [6.141, 5.358, 25.796], [2.191, 7.107, 25.43], [6.188, 7.106, 23.837], [0.94, 7.11, 23.845], [5.04, 5.365, 21.96], [3.661, 0.11, 24.032], [2.332, 5.255, 21.49], [5.27, 2.298, 13.878], [2.196, 0.107, 25.43], [2.036, 2.702, 19.872], [6.435, 7.113, 21.699], [7.713, 3.708, 20.034], [10.324, 1.843, 22.156], [5.05, 1.865, 22.173], [0.893, 5.362, 25.797], [2.369, 8.775, 22.037], [8.584, 5.36, 25.848], [4.775, 5.357, 24.321], [3.951, 5.468, 19.998], [6.145, 1.86, 25.792], [5.042, 8.873, 22.204], [10.312, 5.44, 22.212], [8.959, 5.368, 20.6], [7.507, 8.884, 21.854], [8.914, 0.107, 24.039], [0.94, 0.106, 23.85], [6.189, 0.106, 23.839], [8.964, 8.941, 20.352], [10.025, 5.36, 24.324], [0.55, 7.991, 17.092], [4.036, 7.078, 10.594], [2.665, 4.887, 9.913], [7.455, 0.443, 13.519], [4.86, 7.714, 16.217], [5.163, 4.255, 13.726], [0.252, 0.801, 11.346], [1.101, 6.558, 18.463], [6.051, 4.968, 15.405], [7.858, 7.033, 20.126], [4.5, 10.116, 13.902], [2.516, 7.364, 19.852], [1.273, 5.653, 11.9], [4.97, 5.376, 18.194], [9.671, 2.129, 18.483], [10.43, 7.008, 20.147], [1.049, 4.156, 14.317], [7.613, 7.794, 16.834], [0.655, 0.008, 17.764], [0.726, 3.452, 18.469], [4.339, 5.751, 16.315], [6.4, 10.125, 16.084], [3.271, 7.788, 12.719], [3.812, 1.228, 12.873], [4.532, 9.717, 15.837], [2.639, 1.812, 14.548], [3.663, 5.468, 14.256], [6.36, 3.009, 17.623], [1.54, 2.575, 16.773], [2.436, 8.924, 15.485]]}, "structure_after_r2SCAN": {"cell_angstrom": [10.5, 10.5, 31.0], "elements": "O O O O Si O Si O O O O O Si O O Si Si Si O Si Si O O O Si O Si O O Si O O O Si O O O O O Si Si O O Si O O O O O Si Si O O O O O O Si Si O Si O O O Si Si O O Si O O Si O O Hf Hf O O O O O O O O O Hf Hf O Hf O Hf Hf Hf Hf O O Hf O Hf O O O O O O O O Hf Hf O Hf Hf Hf O O O Hf O O O O O O Hf O Hf O O O O O O Hf Hf O O O Hf O O O O Hf Hf O O O Ra O Zr O Zr O O O O O O O O Ra Ra Ra Zr Zr O Ra Zr Zr O O Ra O O", "tags": "101100001101111010111001000011101101111100010001011101000000111001010010112112121122211212111222212212111212222211222221211211111212212111122212111111111111111111111111111111", "positions_angstrom": [[2.466, 1.539, 10.229], [8.443, 6.073, 7.689], [5.975, 4.47, 12.0], [8.895, 8.726, 14.225], [9.724, 2.888, 8.17], [2.887, 0.908, 7.875], [4.263, 3.494, 6.843], [10.034, 6.24, 5.679], [1.068, 9.431, 9.783], [9.724, 4.858, 17.565], [4.219, 4.968, 6.176], [9.751, 6.514, 10.119], [3.546, 1.751, 9.022], [5.315, 4.985, 9.488], [0.149, 8.11, 12.066], [7.697, 0.242, 5.7], [1.977, 4.3, 11.208], [8.454, 5.959, 6.056], [5.531, 0.732, 11.745], [1.357, 7.678, 15.901], [9.928, 7.777, 13.53], [3.634, 6.554, 8.038], [2.22, 6.694, 5.873], [0.634, 3.391, 11.135], [1.938, 1.7, 6.788], [7.77, 4.581, 5.466], [6.352, 8.117, 5.96], [4.83, 7.526, 5.815], [7.782, 4.888, 10.052], [6.082, 0.992, 10.243], [6.531, 2.581, 10.159], [3.028, 2.708, 6.087], [8.917, 8.782, 8.876], [8.935, 5.492, 9.121], [8.655, 2.882, 6.983], [9.371, 2.071, 9.539], [2.52, 10.254, 11.936], [0.746, 7.321, 14.426], [2.997, 3.656, 12.319], [9.938, 2.236, 11.091], [7.491, 9.409, 8.343], [9.236, 10.458, 5.256], [0.541, 7.594, 7.774], [2.62, 2.087, 16.009], [6.641, 9.567, 5.228], [3.904, 3.24, 8.435], [10.012, 4.357, 8.805], [6.99, 10.212, 9.724], [6.643, 8.289, 7.542], [3.957, 5.922, 9.524], [6.364, 4.2, 10.443], [3.503, 0.988, 16.854], [7.672, 0.173, 7.334], [9.414, 6.28, 12.927], [0.144, 10.117, 7.541], [0.609, 8.67, 5.373], [5.844, 3.1, 6.672], [0.024, 8.908, 8.622], [0.727, 7.261, 6.174], [7.322, 1.73, 5.148], [10.372, 6.544, 11.581], [3.326, 3.542, 15.998], [2.01, 6.316, 16.519], [1.306, 0.767, 5.616], [0.179, 10.134, 5.911], [1.548, 0.199, 10.734], [0.671, 2.4, 7.589], [8.911, 2.425, 12.277], [3.73, 6.478, 6.44], [7.495, 7.1, 5.414], [4.852, 0.887, 9.241], [7.357, 3.101, 6.054], [6.872, 4.981, 21.971], [1.722, 1.439, 22.004], [6.76, 6.759, 25.29], [0.567, 3.186, 21.613], [4.352, 6.926, 20.104], [7.908, 1.509, 25.718], [4.125, 3.114, 20.025], [8.234, 3.26, 23.905], [6.873, 1.611, 21.777], [9.652, 8.422, 21.942], [2.658, 5.005, 25.716], [0.26, 3.256, 23.712], [0.221, 8.508, 25.671], [0.498, -0.298, 21.636], [8.37, 1.539, 20.293], [7.909, 8.507, 25.718], [5.65, 3.283, 21.547], [5.509, 3.261, 23.706], [3.119, 8.547, 20.512], [3.023, 1.374, 20.461], [0.559, 6.693, 21.597], [6.76, 3.259, 25.292], [2.664, 8.512, 25.715], [5.468, 8.51, 25.66], [4.1, 8.511, 24.185], [9.64, 3.47, 20.179], [9.352, 8.51, 24.196], [2.663, 1.51, 25.714], [8.58, 8.552, 18.357], [2.98, 3.259, 23.897], [4.34, -0.244, 20.096], [9.646, -0.183, 20.175], [1.838, 10.147, 20.005], [2.984, 6.76, 23.905], [1.617, 4.677, 18.656], [4.099, 1.511, 24.185], [6.763, -0.242, 25.292], [0.219, 1.511, 25.673], [9.351, 1.51, 24.197], [1.513, 3.258, 25.295], [5.792, -0.17, 21.57], [7.142, -0.11, 19.995], [8.232, 6.762, 23.9], [5.463, 5.01, 25.662], [1.513, 6.759, 25.296], [5.51, 6.758, 23.704], [0.262, 6.762, 23.711], [4.366, 5.015, 21.856], [2.983, -0.238, 23.898], [1.658, 4.912, 21.396], [5.103, 2.301, 13.961], [1.518, -0.241, 25.297], [1.37, 2.37, 19.734], [5.756, 6.781, 21.586], [7.055, 3.382, 19.939], [9.632, 1.556, 22.0], [4.367, 1.517, 22.045], [0.216, 5.014, 25.664], [1.684, 8.444, 21.926], [7.906, 5.012, 25.715], [4.097, 5.009, 24.187], [3.301, 5.116, 19.847], [5.467, 1.512, 25.659], [4.356, 8.541, 22.093], [9.638, 5.068, 22.115], [8.261, 5.023, 20.556], [6.815, 8.566, 21.756], [8.236, -0.241, 23.906], [0.262, -0.242, 23.716], [5.511, -0.242, 23.706], [8.288, 8.628, 20.238], [9.347, 5.012, 24.191], [0.063, 7.752, 16.876], [4.11, 7.044, 10.606], [2.683, 4.892, 9.905], [7.469, 0.645, 13.589], [4.701, 7.687, 16.271], [4.842, 4.229, 13.616], [0.198, 0.809, 11.344], [0.466, 6.277, 18.272], [5.742, 4.878, 15.376], [7.214, 6.703, 20.095], [4.369, 9.996, 14.011], [1.826, 7.056, 19.749], [1.245, 5.7, 11.854], [4.358, 5.088, 18.137], [9.026, 1.846, 18.314], [9.797, 6.487, 19.988], [0.951, 4.291, 14.338], [7.463, 7.613, 16.346], [0.123, -0.25, 17.685], [0.107, 3.162, 18.264], [4.082, 5.736, 16.241], [6.193, 10.242, 16.18], [3.164, 7.824, 12.681], [3.773, 1.07, 12.99], [4.367, 9.706, 15.981], [2.396, 1.618, 14.455], [3.458, 5.607, 14.23], [5.748, 2.69, 17.391], [1.095, 2.285, 16.655], [2.218, 9.008, 15.93]]}, "run_times": ["melt and quench of 2 cells with the learned potential PET-MAD, 64 runs (174 atoms): 2,303 to 6,166 s each on 4 vCPUs (AMD EPYC, Intel Xeon).", "r²SCAN relaxation, 127 runs (174 atoms): 258 to 2,136 s each on 16 vCPUs (AMD EPYC, Intel Xeon).", "HSE06 single point, 4 runs (174 atoms): 678 to 1,135 s each on 16 vCPUs (AMD EPYC)."]}